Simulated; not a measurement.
{"formula": "TaB2", "space_group": "I4_1/amd", "property": "electron–phonon coupling and superconductivity", "method": {"name": "Harmonic phonons and their coupling to the electrons by linear response in PBEsol, with spin–orbit coupling, and then the isotropic Eliashberg equations, with an assumed μ* of 0.13, the conventional value (arXiv:cond-mat/9604124), which we take at the phonons' root mean square energy", "program": "dft", "known_error": "In our tests on 11 heavy superconductors it gave 0.4 to 3.4 times the measured transition temperatures, and typically 0.8 times."}, "notes": ["The mesh of phonons stands for a supercell 13 Å wide. The electrons' smearing of 0.4 eV, with which the phonons were calculated, can hide a weak charge-density wave. For the sums over the Fermi surface, the phonons and their coupling were interpolated onto a much denser mesh.", "Our own script gets the gap at 0 K, which is Δ and not 2Δ, from the isotropic transition by Mitrović's fit, the coherence length from that gap, and the penetration depth from λ and the plasma energy, as means over directions for a crystal without defects.", "It's in PBEsol since we don't run r²SCAN's linear response with spin–orbit coupling."], "caution": "Some of these results are doubtful; see the notes after them.", "structure": {"origin_choice": 2, "cell": {"a": 3.189, "c": 10.739}, "sites": [["Ta", "4a", 0, 0.75, 0.125], ["B", "8e", 0, 0.25, 0.2917]], "relaxed_in": "r²SCAN", "starting_structure": "a calculated one from the Alexandria database"}, "values": {"electron_phonon_coupling_lambda": 0.69, "lambda_by_the_element_that_moves": {"Ta": 0.44, "B": 0.25}, "three_lowest_branches_share_of_lambda_percent": 35, "most_strongly_coupled_share_of_the_zone_that_gives_half_of_lambda_percent": 47, "superconducting_temperature_K": 7.4, "superconducting_temperature_at_other_mu_star_K": {"0.10": 10, "0.16": 5.2}, "superconducting_temperature_anisotropic_K": 7.6, "superconducting_temperature_by_mcmillans_formula_K": 8.7, "superconducting_temperature_by_allen_and_dynes_formula_K": 9.1, "superconducting_gap_meV": 1.1, "gap_spread_percent": 24, "london_penetration_depth_nm": 30, "coherence_length_nm": 100, "sommerfeld_coefficient_with_phonon_enhancement_mJ_per_K2_per_mol_of_formula_units": 3.6, "states_of_both_spins_at_fermi_level_per_eV_per_atom": 0.3, "plasma_energy_eV": 8.6, "root_mean_square_fermi_speed_1e6_m_per_s": 0.92, "coupling_weighted_logarithmic_mean_phonon_energy_meV": 29, "coupling_weighted_root_mean_square_phonon_energy_meV": 47, "lambda_times_mean_square_phonon_energy_meV2": 1500, "phonon_energy_below_which_half_of_lambda_lies_meV": 19, "highest_phonon_energy_meV": 98}, "ground_state": {"method": "r²SCAN", "program": "dft", "energy_above_hull_meV_per_atom": 75, "magnetic_order": "none"}, "notes_on_the_results": {"notes": ["The values aren't for the structure given, but for the one to which it relaxes again in PBEsol without spin–orbit coupling, where its volume is 0.9% smaller.", "The anisotropic transition temperature is from equations that let the gap vary over the Fermi surface, and follow the density of states away from the Fermi level. At a quarter of that temperature, the middle 90% of the states at the Fermi level have gaps of 1.02 to 1.30 meV, a spread of 24% of their mean.", "With an eighth of the points on the mesh for the Fermi surface, λ comes out within 1%, and the transition within 0.1 K. The full mesh's density of states is within 3% of the converged one. The phonons' own mesh wasn't refined. At q = (0.5, 0, 0.5) in the reciprocal axes of the cell that is given, where a distortion would double the primitive cell, the phonons are merely interpolated, so an instability there could be missed.", "The remaining notes are on the crystal's structure and ground state.", "Another structure of this formula, a measured one (COD 1510838) in space group P6/mmm, lies 11 meV per atom below the crystal."]}, "run_times": {"this_property": ["PBEsol single point, 2 runs (6 atoms): 4 s (147 k-points) and 6 s (1,728 k-points) on 4 vCPUs (AMD EPYC).", "PBEsol relaxation (6 atoms, 800 k-points, 6 steps): 8 s on 4 vCPUs (AMD EPYC).", "PBEsol+SOC DFPT electron–phonon coupling with its ground state, Boltzmann resistivity and Eliashberg equations (6 atoms, 864 k-points, 32-point q-mesh, 16,384-point fine k- and q-mesh): 4.4 h on 60 vCPUs (Intel Xeon).", "Together these used 267 vCPU-hours."]}}